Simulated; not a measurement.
{"formula": "Mg2InSb2", "space_group": "P-3m1", "property": "plasma frequency and Fermi velocity", "method": {"name": "r²SCAN+rVV10", "program": "The DFT code and BoltzTraP2 26.3.1", "known_error": "In our tests on 28 metals, its plasma frequencies missed the measured ones by 13% in the median and were mostly too high, most of all in the magnets Fe and FeSn, at 1.7 and 2.6 times the measured."}, "notes": ["BoltzTraP2 interpolated the bands from 184 irreducible k-points. The sums over the Fermi surface are at 300 K, without spin–orbit coupling. The plasma frequency is Drude's, unscreened. All electrons are taken to have one mean free path λ, which isn't calculated. Correlations that make electrons heavier are left out."], "structure": {"cell": {"a": 4.615, "c": 7.484}, "sites": [["Mg", "2d", "1/3", "2/3", 0.3716], ["In", "1a", 0, 0, 0], ["Sb", "2d", "1/3", "2/3", 0.7623]], "relaxed_in": "r²SCAN+rVV10", "starting_structure": "a calculated one from the Alexandria database"}, "values": {"plasma_frequency_eV": 3.66, "rms_fermi_velocity_1e5_m_per_s": 6.62, "resistivity_times_mean_free_path_1e-16_ohm_m2": 26.7, "lowest_plasma_frequency_eV": 3.35, "highest_plasma_frequency_eV": 3.81, "resistivity_times_mean_free_path_along_best_axis_1e-16_ohm_m2": 25.5, "resistivity_times_mean_free_path_along_worst_axis_1e-16_ohm_m2": 29.5}, "ground_state": {"method": "r²SCAN+rVV10", "program": "dft", "energy_above_hull_meV_per_atom": 94, "magnetic_order": "none"}, "notes_on_the_results": {"notes": ["The plasma frequency is 3.81 eV in the ab plane and 3.35 along c, with a root mean square of 3.66. On their own k-mesh, these sums have 0.32 states per eV and atom at the Fermi level.", "The resistivity times λ is 25.5 × 10⁻¹⁶ Ω m² in the ab plane and 29.5 along c, with a harmonic mean of 26.7."]}, "run_times": {"this_property": ["r²SCAN+rVV10 single point with band energies (5 atoms, 450 k-points, bands at 80 k-points): 19 s on 4 vCPUs (Intel Xeon).", "r²SCAN+rVV10 single point with band energies, 2 runs (5 atoms, 450 k-points): 7 s (bands at 184 k-points) and 9 s (bands at 320 k-points) on 16 vCPUs.", "BoltzTraP2, band interpolation and Boltzmann transport, 2 runs (5 atoms): 6 s (2 bands, 80 irreducible k-points) and 6 s (3 bands, 184 irreducible k-points) on 4 vCPUs (Intel Xeon).", "Together these used 6.3 vCPU-minutes."]}}